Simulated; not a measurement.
{"formula": "BeZnGe2As4", "space_group": "I-4", "property": "point defect", "of": {"defect": "Tm on Zn's site"}, "method": {"name": "r²SCAN supercell at one k-point, searched from several starting structures in PBEsol, corrected for its size, and set against HSE06's band edges, with the 4f electrons of Tm held in the core, as many as Tm³⁺ has", "program": "VASP 6.6.1, with our DFT code for the band edges and the permittivity, and pydefect 0.10.1 for the correction", "known_error": "This sort of defect wasn't checked systematically, but donors' levels deeper than 0.1 eV were 0.4 eV from measured ones on average, and anion vacancies' 0.6 eV; any level at which the 4f shell of Tm gains or loses an electron is missing, and so is any charge that needs one; formation energies were 0.5 eV off for Schottky and Frenkel pairs, nearly all in halides, and a like calculation of neutral oxygen vacancies was 0.8 eV off."}, "notes": ["Charges from +1 to −1 were calculated, in a supercell of 48 atoms whose images lie 10.3 Å apart. There, at one mean-value k-point, away from Γ, VASP relaxed eleven defect structures with PBEsol, and then, with r²SCAN, the best at each charge that the defect held. A relaxation stops, often at its first step in the second functional, once it is predicted to gain under 4 meV more in the first or 8 meV in the second, and that gain is counted. One that runs out of steps may have up to 50 meV left. The size correction (after Kumagai and Oba) uses a static permittivity of 13.4 to 13.7 by axis.", "The 4f electrons of Tm are held in the core, so any band edge, level or trapping that they would bring is left out.", "Only the nearest neighbours are listed, so longer bonds may be left out."], "caution": "Some of these results are doubtful; see the notes after them.", "structure": {"cell": {"a": 5.53, "c": 11.049}, "sites": [["Be", "2a", 0, 0, 0], ["Zn", "2c", 0, 0.5, 0.25], ["Ge", "2b", 0, 0, 0.5], ["Ge", "2d", 0, 0.5, 0.75], ["As", "8g", 0.2363, 0.2369, 0.12]], "relaxed_in": "r²SCAN", "starting_structure": "a calculated one from the Open Quantum Materials Database"}, "values": {"host_band_gap_eV": 1.3, "stable_charges": [1, 0], "further_charges_may_be_stable": true, "transition_levels": [{"charges": "+1/0", "above_valence_band_eV": null, "below_conduction_band_eV": null}], "formation_energy_with_fermi_level_at_valence_band_top_eV": {"+1": 2.13, "0": null, "-1": 4.8}, "formation_energy_with_fermi_level_in_mid_gap_eV": 2.78, "growth_for_these_energies": {"favours_the_defect": "most", "chemical_potentials_from_elements_at_0_K_eV": {"Tm": -3.46, "Zn": -0.67}, "in_equilibrium_with": ["the phases into which the crystal would decompose, in its place", "solid ZnGeAs₂ from the Materials Project", "solid GeAs from the Materials Project", "solid TmAs from the Materials Project"]}}, "ground_state": {"method": "r²SCAN", "program": "our DFT code", "energy_above_hull_meV_per_atom": 9, "magnetic_order": "none"}, "notes_on_the_results": {"notes": ["Aligned by the mean electrostatic potential, HSE06's valence-band top lies 0.19 eV below r²SCAN's, and its conduction-band bottom 0.20 eV above r²SCAN's, whose gap is 0.91 eV with the supercell's settings. Unless it is said below, a deep level stays put while those edges move, so its depth changes by that edge's shift.", "The level (+1/0) isn't settled: at a charge of 0, the search for a trapped electron found only one that has at most a quarter of its orbital on any one atom, and whose depth this method can't give. It isn't known whether the defect can turn negative.", "At a charge of +1, it has 4 As at 2.69 Å, where Zn had 4 As at 2.43 Å.", "At a charge of −1 it or the atoms near it can rearrange, but the best such structure that was found misses being stable by 0.08 eV where it comes nearest: it has 4 As at 2.62 to 2.79 Å, where Zn had 4 As at 2.43 Å, and lies 0.8 Å off the site.", "These energies put the crystal 9 meV per atom above its competing phases of other formulas, which is within the functional's error, so it is taken as level with them, which narrows the chemical potentials' range or fixes them.", "These further numbers aren't settled. By r²SCAN's own states, at +1, 0 and −1, (+1/0) lies 0.05 eV inside the conduction band. At a charge of 0 the search for a trapped electron found one that is bound by 0.04 eV, but only 15% of it lies on its leading atom. The distortion that traps the electron costs 0.32 eV, so that its light would peak at 0.94 eV.", "These numbers aren't settled, and are only for information. With the Fermi level at the valence-band top, the formation energy came out at 3.41 eV or less at a charge of 0. A bound isn't a run's energy, but that of the next charge with a weakly bound carrier added.", "The remaining notes are on the crystal's structure and ground state.", "At its size, the gap in r²SCAN is typically 20 to 40% too narrow, by our tests, and can be under half the real one."]}, "run_times": {"this_property": ["Our DFT code, r²SCAN single point (8 atoms, 4×4×4 k-mesh): 8 s on 4 vCPUs (AMD EPYC).", "Our DFT code, HSE06 single point with band energies (8 atoms, 5×5×5 k-mesh, bands at 3 k-points): 98 s on 16 vCPUs (AMD EPYC).", "Our DFT code, r²SCAN single point with band energies (8 atoms, 128 k-points, bands at 4 k-points): 11 s on 4 vCPUs (AMD EPYC).", "Our DFT code, r²SCAN DFPT Γ-point phonons, permittivity and Born charges with their ground state (8 atoms, 128 k-points, 432-point k-mesh for the density and further k-points of its own for the field's response): 2.1 min on 16 vCPUs (AMD EPYC).", "pydefect, finite-size charge corrections, 15 runs: 2 to 3 s each on 4 vCPUs (AMD EPYC), summing to 32 s.", "Its runs, timed or not, include those on the perfect crystal, and any on an element, but not those behind its hull of competing phases."]}}